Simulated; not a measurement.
{"formula": "GdVO4", "space_group": "I4_1/amd", "property": "relaxed structure and formation energy", "method": {"name": "r²SCAN", "program": "dft", "known_error": "On oxides and halides in our tests, it missed measured formation enthalpies by 0.07 eV per atom and volumes by 1% on average. Its competing phases and elements may have used one too. Put on one zero, their energies agreed within 0.13 meV per atom in nine of ten, but about one magnetic run in fifty ended in another state."}, "notes": ["The hull is built from a list of measured and predicted phases of these elements, in the same method. Most of those were relaxed by a learned potential and then loosely by DFT, which in a few left the potential's cell as it was.", "In our tests the cohesive energies of 22 transition metals missed by 0.4 eV per atom on average, and a compound carries its elements' errors in proportion.", "The formation energy is relative to ferromagnetic hcp Gd, bcc V and O₂ molecules.", "In a wide-gap oxide of Ti, V, Nb, Ta, Mo or W, the gap in r²SCAN is typically 0 to 15% below the measured edge of absorption, by our tests.", "r²SCAN can choose the wrong magnetic order, or give one to a crystal that really has none."], "values": {"formation_energy_eV_per_atom": -3.251, "energy_above_hull_meV_per_atom": 0, "cohesive_energy_eV_per_atom": 6.59, "band_gap_eV": 3.38, "gap_is_direct": true, "least_direct_gap_eV": 3.38, "density_g_per_cm3": 5.48, "volume_Å3_per_atom": 13.75, "magnetic_order": "antiferromagnetic", "kind_of_order_is_decided_in_this_method": true, "net_moment_μB_per_formula_unit": 0.0, "dimensions_of_bonding": 3, "is_polar": false, "nearest_neighbours_Å": {"V–O": 1.71, "Gd–O": 2.34}, "neighbours": {"Gd": "8 O (4 at 2.34 and 4 at 2.46 Å) [distorted GdO₈ triangular dodecahedron]", "V": "4 O at 1.71 Å [VO₄ tetrahedron, angles 101 to 114°]", "O": "1 V at 1.71 Å and 2 Gd at 2.34 and 2.46 Å"}, "shortest_distances_of_other_pairs_Å": {"Gd–V": 3.17, "Gd–Gd": 3.94, "V–V": 3.94}, "lowest_mixture_of_other_formulas": [{"formula": "Gd5V2O12", "space_group": "C2", "share_of_atoms": 0.633, "formation_energy_eV_per_atom": -3.429, "structure_is_by_analogy": true}, {"formula": "V2O5", "space_group": "P4/n", "share_of_atoms": 0.35, "formation_energy_eV_per_atom": -2.478, "structure_is_from": "our own calculations"}, {"formula": "O2", "space_group": "C2/m", "share_of_atoms": 0.017, "formation_energy_eV_per_atom": -0.028, "structure_is_from": "the Materials Project"}], "energy_above_that_mixture_meV_per_atom": -211}, "measured": ["Measured at an unlisted temperature: a = 7.190 Å and c = 6.330 Å (Milligan and Vernon, Journal of Physical Chemistry 56, 145, 1952; COD 1527824). The relaxed volume is 0.8% larger. In the measured cell, the relaxed fractional coordinates put every atom within 0.15 Å of its measured place.", "The measured magnetic order of its Gd atoms is antiferromagnetic, in a G-type pattern, at low temperature (Palacios et al., Physical Review B, 2018).", "The measured Néel temperature of its Gd atoms is about 2.5 K (Palacios et al., Physical Review B, 2018).", "The measured direction of the moments is along c (quoted by Cronin et al., arXiv:2609.38892, 2026).", "The measured melting point is about 2070 K (quoted by Marinković et al., Sensors, 2026).", "The measured linear thermal expansion is 10.1 × 10⁻⁶/K, along c, from 303 to 1,173 K (quoted by Koryttseva et al., arXiv:2312.08738, 2023). Expansion usually quickens as a crystal warms, so a value that takes in higher temperatures tends to lie above the one at 300 K.", "The measured linear thermal expansion is 4.05 × 10⁻⁶/K, in the basal plane, from 303 to 1,173 K (quoted by Koryttseva et al., arXiv:2312.08738, 2023). Expansion usually quickens as a crystal warms, so a value that takes in higher temperatures tends to lie above the one at 300 K.", "The measured thermal conductivity of the lattice is 12.3 W/(m K), along c, at 300 K, by steady-state heat flow, on a single crystal (Zagumennyi et al., Quantum Electronics, 2008).", "The measured thermal conductivity of the lattice is 8.5 W/(m K), in the basal plane, at room temperature, by a quasi-one-dimensional flash method, on a single crystal (Sato and Taira, Conference on Lasers and Electro-Optics, 2006).", "A real order can be non-collinear, or repeat over a longer distance than any of the few arrangements that are calculated.", "Measured: density 5.47 g/cm³ (single crystal).", "Measured: density 5.48 g/cm³ (zircon, single crystal).", "Measured: volume 13.86 Å³/atom (293 K, diffraction).", "Measured: volume 13.63 Å³/atom (diffraction)."], "structure": {"origin_choice": 2, "cell": {"a": 7.214, "c": 6.34}, "sites": [["Gd", "4a", 0, 0.75, 0.125], ["V", "4b", 0, 0.25, 0.375], ["O", "16h", 0, 0.0676, 0.2032]], "relaxed_in": "r²SCAN", "before_relaxation": {"source": "a measured one from the Crystallography Open Database", "space_group": "I4_1/amd", "origin_choice": 2, "cell": {"a": 7.19, "c": 6.33}, "sites": [["Gd", "4a", 0, 0.75, 0.125], ["V", "4b", 0, 0.25, 0.375], ["O", "16h", 0, 0.06, 0.225]]}}, "notes_on_the_results": {"notes": ["DFT reaches this structure both by itself and after a learned potential has taken the relaxation's first steps. No distortion of lower symmetry was looked for, except any that an order of spins or orbitals brings, so the crystal may be unstable against one.", "Through its 8 O, Gd shares edges with 4 Gd and 2 V, and corners with 4 V. Through its 4 O, V shares edges with 2 Gd, and corners with 4 Gd.", "The V₂O₅ in the mixture lies 12 meV per atom below a measured form, which is in space group Pmmn (COD 2020756).", "Another structure of this formula, one built by analogy with a form of GdTaO₄, in space group I4_1/a, lies 22 meV per atom above the crystal.", "The relaxed crystal is itself among the listed phases, one from the Materials Project, and the Materials Project or the COD lists a sample in its space group.", "The band gap is direct, at Γ."]}, "run_times": {"relaxation_and_ground_state": ["r²SCAN single point, 10 runs (spin-polarised): from 5 s (12 atoms, 4×4×4 k-mesh) to 24 s (12 atoms, 6×6×6 k-mesh) on 4 vCPUs, summing to 2.2 min.", "r²SCAN relaxation, 2 runs (12 atoms, spin-polarised, 6 steps): 19 s (4×4×4 k-mesh) and 19 s (32 k-points) on 4 vCPUs (Intel Xeon).", "r²SCAN single point with band energies (12 atoms, 6×6×6 k-mesh, bands at 60 k-points, spin-polarised): 14 s on 16 vCPUs (AMD EPYC).", "r²SCAN single point with band energies (12 atoms, 6×6×6 k-mesh, bands at 4 k-points, spin-polarised): 25 s on 4 vCPUs (Intel Xeon 6975P-C).", "Together these used 17 vCPU-minutes."]}}